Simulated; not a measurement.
{"formula": "NbAsO4", "space_group": "P-1", "property": "refractive index and optical absorption", "method": {"name": "r²SCAN+rVV10 by independent particles, moved to HSE06's gap, without excitons, local fields, phonons or spin–orbit coupling", "program": "dft", "known_error": "In our tests on 54 crystals with direct gaps over 1.2 eV, it missed the refractive index measured below the gap by 3% on average, while Abbe numbers were about a quarter too high, and absorption near the edge was often only half the measured."}, "notes": ["Local fields would lower the index and the absorption most for light polarised perpendicular to its layers. In our tests on four layered semiconductors, that index less the one within the layers was 0.2 to 0.6 too high, so a large birefringence may be half the real one, and a small one many times too small or of the wrong sign.", "The onsets share the error of HSE06's gap. In our tests on 25 oxides of early transition metals to which it gave 2 to 4 eV, HSE06 missed the measured gap, mostly an edge of absorption, by 0.4 eV on average, and was usually too wide.", "Coordinates of k are in the reciprocal axes of the conventional cell.", "The remaining notes are on the crystal's structure and ground state.", "The gap in r²SCAN+rVV10 is typically 20 to 30% too narrow, by our tests."], "caution": "The crystal's structure or ground state is in some doubt; see the notes after the results.", "structure": {"cell": {"a": 5.117, "b": 5.119, "c": 6.746, "alpha": 103.34, "beta": 101.06, "gamma": 102.23}, "sites": [["Nb", "2i", 0.1592, 0.2948, 0.435], ["As", "2i", 0.4726, 0.7996, 0.1759], ["O", "2i", 0.0974, 0.5318, 0.6898], ["O", "2i", 0.2003, 0.0206, 0.6316], ["O", "2i", 0.2737, 0.0304, 0.2296], ["O", "2i", 0.43, 0.6036, 0.3658]], "relaxed_in": "r²SCAN+rVV10", "starting_structure": "a calculated one from the Alexandria database"}, "values": {"refractive_index_at_long_wavelengths": 2.17, "electronic_permittivity": 4.69, "refractive_index_at_589_nm": 2.24, "refractive_index_at_589_nm_by_polarisation": {"nearly perpendicular to the ab plane": 2.11, "at 48° from a": 2.19, "at 35° from b": 2.41}, "birefringence_at_long_wavelengths": 0.271, "birefringence_at_589_nm": 0.304, "abbe_number": 21, "onset_of_direct_absorption_at_1_per_μm_eV": 4.09, "onset_above_band_gap_eV": 0.28, "onset_of_direct_absorption_at_10_per_μm_eV": 4.44, "direct_absorption_at_589_nm_per_μm": 0, "efficiency_of_an_ideal_solar_cell_0.5_μm_thick_by_direct_absorption_percent": 0.0}, "ground_state": {"method": "r²SCAN+rVV10", "program": "dft", "energy_above_hull_meV_per_atom": 40, "magnetic_order": "none"}, "notes_on_the_results": {"notes": ["Every transition is moved up by 0.88 eV, which makes the least direct gap 4.06 eV, as in HSE06. The band gap in HSE06 is 3.81 eV, and without phonons nothing is absorbed between the two.", "The transition across r²SCAN+rVV10's least direct gap, at a point near k = (0.23, 0.06, −0.32), is weak: its Kane energy 2|p|²/m is 0.07 eV, as a mean over polarisations. The first transition at that point whose mean Kane energy is 1 eV or more lies 1.26 eV higher.", "Some polarisation reaches 1 per μm at 4.07 eV, and at 4.21 eV all of them do, a spread of 0.14 eV. The first polarisation lies at 18° from b and the last at 30° from a, 85° apart.", "Up to 11 eV, the mean ε₂, smoothed by 0.1 eV, has peaks of 6.0 at 5.3 eV, 6.0 at 6.9 eV and 4.7 at 10.1 eV.", "The remaining notes are on the crystal's structure and ground state.", "Another structure of this formula, one built by analogy with a form of BiNbO₄, in space group P-1 too but with its atoms arranged differently, lies 18 meV per atom below the crystal."]}, "run_times": {"this_property": ["HSE06 single point with band energies (12 atoms, 75 k-points, bands at 15 k-points): 18 s on 16 vCPUs (AMD EPYC).", "r²SCAN+rVV10 single point with independent-particle optics (12 atoms, 112 k-points, 98 bands, k·p interpolation between the k-points): 34 s on 16 vCPUs (Intel Xeon).", "r²SCAN+rVV10 single point with independent-particle optics (12 atoms, 112 k-points, 1 k-point for the optics, 30 empty bands): 15 s on 16 vCPUs (Intel Xeon).", "Together these used 18 vCPU-minutes."]}}